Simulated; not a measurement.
{"formula": "Zr3Ni6Ga2", "space_group": "Im-3m", "property": "orbital make-up of the electronic states", "method": {"name": "r²SCAN, with Löwdin's projections of the states", "program": "our DFT code", "known_error": "In our tests on 61 crystals, our DFT code and VASP agreed within 0.05 eV on a centre and 1 point on a share nine times in ten, but another choice of orbitals often changes a share by 10 to 60% of itself, and typically moves a centre by 0.1 eV, or by 0.3 for an early metal's d and 0.7 for a metal's p."}, "notes": ["Our DFT code projects the states on free atoms' orbitals, made orthogonal by Löwdin's method, and our own script averages over energy, so counts and shares are approximate.", "A shell's centre is the mean energy of the middle 80% of its filled states, over all its element's atoms, and its marks are the means around their 10% and 90% points. Its count includes its share of the bonds, so a formally empty shell has one too.", "Energies are from the Fermi level, and states are counted down to −12 eV, or −17 for Zr 4d, Ga 4s and Ga 4p. A shell may have gaps between its marks, so its centre is a mean and needn't be a level. Weight in a distant band can pull a mark far out, and the centre too.", "Densities of states are of both spins, and are converged to about 5%, except beside narrow peaks and in dips. Those at the Fermi level are averaged over about 0.1 eV, so beside a steep edge they take in its tail.", "The rest of the states lies in shells that aren't named, such as most elements' outer s, or in no orbital, as between the atoms. Most metals' empty p shells aren't projected on, so their neighbours' counts and shares take in part of that weight."], "values": {"filled_shells": {"Zr 4d": {"electrons_per_atom": 3.1, "centre_eV": -2.31, "lower_mark_eV": -5.2, "upper_mark_eV": -0.3}, "Ni 3d": {"electrons_per_atom": 8.8, "centre_eV": -2.29, "lower_mark_eV": -3.8, "upper_mark_eV": -1.0}, "Ga 4s": {"electrons_per_atom": 1.2, "centre_eV": -7.56, "lower_mark_eV": -9.0, "upper_mark_eV": -3.2}, "Ga 4p": {"electrons_per_atom": 2.7, "centre_eV": -3.46, "lower_mark_eV": -5.9, "upper_mark_eV": -0.6}}, "states_at_the_fermi_level_per_eV_per_atom": 0.85, "mean_states_per_eV_per_atom_in_ranges_from_the_fermi_level": {"−1.5 to 0 eV": 1.11, "−0.3 to 0 eV": 0.79, "0 to 0.3 eV": 0.79, "0 to 1.5 eV": 0.62}, "shares_at_the_fermi_level_percent": {"Zr 4d": 44, "Ni 3d": 35, "Ga 4p": 12, "the rest": 9}, "states_at_the_fermi_level_per_eV_per_atom_of_its_element": {"Zr 4d": 1.37, "Ni 3d": 0.55, "Ga 4s": 0.017, "Ga 4p": 0.56}}, "structure": {"cell": {"a": 8.53}, "sites": [["Zr", "12e", 0.28, 0, 0], ["Ni", "24h", 0, 0.3429, 0.3429], ["Ga", "8c", 0.25, 0.25, 0.25]], "relaxed_in": "r²SCAN", "starting_structure": "a calculated one from the Alexandria database"}, "ground_state": {"method": "r²SCAN", "program": "our DFT code", "energy_above_hull_meV_per_atom": 25, "magnetic_order": "none"}, "notes_on_the_results": {"notes": ["Within 1.5 eV of the Fermi level the density of states, per eV and atom and averaged over about 0.1 eV, is highest (2.70) at −1.45 eV. It stays above half of that from −2.48 to −1.12 eV, which reaches beyond those 1.5 eV. Within 1.5 eV of the Fermi level it is lowest (0.38) at +1.30 eV."]}, "run_times": {"this_property": ["Our DFT code, r²SCAN single point with density of states (22 atoms, 6×6×6 k-mesh, 11×11×11 k-mesh for the density of states): 49 s on 16 vCPUs (Intel Xeon)."]}}